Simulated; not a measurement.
{"formula": "K3FeAs2", "space_group": "Ibam", "property": "magnetic ground state among collinear orders", "method": {"name": "r²SCAN+rVV10", "program": "dft", "known_error": "On insulators without a U in our tests, it told rightly whether a magnet has a net moment or is an antiferromagnet in 124 of 135, missed measured ordered moments by 0.4 μB on average, and gave an order to 9 of 22 that really have none. Its competing phases and elements may have used any of our builds. Put on one zero, their energies agreed within 0.13 meV per atom in nine of ten, but about one magnetic run in fifty ended in another state."}, "notes": ["The moments are spins alone, and a site's is that within a sphere whose radius is about 0.4 of its atom's shortest bond.", "r²SCAN puts the magnetic metals Cr, Fe and Co too low in energy beside many of their compounds, so one that has been made can seem unstable, most of all where that element is among its competing phases.", "r²SCAN's large moments can open a gap in a chalcogenide or pnictide of Fe, Co or Ni that is really a metal, as FeSe is, though a real gap may also be over twice as wide."], "caution": "Some of these results are doubtful; see the notes after them.", "structure": {"cell": {"a": 7.812, "b": 14.365, "c": 6.332}, "sites": [["K", "4a", 0, 0, 0.25], ["K", "8j", 0.2045, 0.3189, 0], ["Fe", "4b", 0.5, 0, 0.25], ["As", "8j", 0.1764, 0.5915, 0]], "relaxed_in": "r²SCAN+rVV10", "starting_structure": "a calculated one from the Alexandria database"}, "values": {"magnetic_order": "antiferromagnetic", "kind_of_order_is_decided_in_this_method": true, "net_moment_μB_per_formula_unit": 0.0, "site_moments_μB": {"Fe": [3.36, -3.36]}, "list_of_orders": [{"order": "the ground state's order (spins opposed in all of the Fe–Fe pairs at 3.17 Å, none at 7.81 Å and none at 8.18 Å)", "energy_meV_per_magnetic_atom": -391}, {"order": "spins opposed in all of the Fe–Fe pairs at 3.17 Å, none at 7.81 Å and all at 8.18 Å", "energy_meV_per_magnetic_atom": -389}, {"order": "spins opposed in half of the Fe–Fe pairs at 3.17 Å, all at 7.81 Å and half at 8.18 Å", "energy_meV_per_magnetic_atom": -227}, {"order": "spins opposed in none of the Fe–Fe pairs at 3.17 Å, all at 7.81 Å and half at 8.18 Å", "energy_meV_per_magnetic_atom": -34}, {"order": "parallel spins", "energy_meV_per_magnetic_atom": 0}]}, "ground_state": {"method": "r²SCAN+rVV10", "program": "dft", "energy_above_hull_meV_per_atom": 32}, "notes_on_the_results": {"notes": ["By their coarse meshes of k-points, the list's energies can be several meV off.", "Spins are opposed in all of the Fe–Fe pairs at 3.17 Å. The spins form alternating (001) layers, 3.2 Å apart.", "This is the lowest state found from 17 collinear starts. The list's distances and energies, per Fe, are from rougher runs with fewer k-points, on one structure close to the final one. With the two compared states relaxed and with the full k-points, this state lies 372 meV per Fe below parallel spins. The list leaves out further states, from −1.4 up. In the list, the states at −34 and 0 are metals."]}}